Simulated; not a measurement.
{"formula": "Li7Ba2CuN4", "space_group": "Imm2", "property": "relaxed structure and formation energy", "method": {"name": "r²SCAN", "program": "dft", "known_error": "On compounds other than oxides and halides in our tests, it missed measured formation enthalpies by 0.06 eV per atom and volumes by 1.6% on average. Its competing phases and elements may have used any of our builds. Put on one zero, their energies agreed within 0.13 meV per atom in nine of ten, but about one magnetic run in fifty ended in another state."}, "notes": ["A learned potential took the relaxation's first steps, and DFT finished it. No distortion of lower symmetry was looked for, except any that an order of spins or orbitals brings, so the crystal may be unstable against one.", "The hull is built from a list of measured and predicted phases of these elements, in the same method. Most of those were relaxed by a learned potential and then loosely by DFT, which in a few left the potential's cell as it was.", "In our tests the cohesive energies of 22 transition metals missed by 0.4 eV per atom on average, and a compound carries its elements' errors in proportion.", "A label such as Li1 counts that element's sites, in the structure's order.", "The formation energy is relative to bcc Li, bcc Ba, fcc Cu and N₂ molecules.", "Our list of phases has no other structure of this formula, so none was compared."], "caution": "Some of these results are doubtful; see the notes after them.", "structure": {"cell": {"a": 3.735, "b": 3.849, "c": 28.437}, "sites": [["Li", "2a", 0, 0, 0], ["Li", "2a", 0, 0, 0.1543], ["Li", "2a", 0, 0, 0.4731], ["Li", "2a", 0, 0, 0.6781], ["Li", "2b", 0, 0.5, 0.4035], ["Li", "2b", 0, 0.5, 0.7207], ["Li", "2b", 0, 0.5, 0.93], ["Ba", "2a", 0, 0, 0.5766], ["Ba", "2b", 0, 0.5, 0.8267], ["Cu", "2b", 0, 0.5, 0.2502], ["N", "2a", 0, 0, 0.3972], ["N", "2a", 0, 0, 0.7527], ["N", "2b", 0, 0.5, 0.0038], ["N", "2b", 0, 0.5, 0.6463]], "relaxed_in": "r²SCAN", "before_relaxation": {"source": "a calculated one, made by putting other elements into a structure from the Materials Project or the Crystallography Open Database and relaxing it with the learned potential PET-OMat", "space_group": "Imm2", "cell": {"a": 3.771, "b": 3.907, "c": 28.316}, "sites": [["Li", "2a", 0, 0, 0], ["Li", "2a", 0, 0, 0.1544], ["Li", "2a", 0, 0, 0.4729], ["Li", "2a", 0, 0, 0.679], ["Li", "2b", 0, 0.5, 0.4041], ["Li", "2b", 0, 0.5, 0.7206], ["Li", "2b", 0, 0.5, 0.931], ["Ba", "2a", 0, 0, 0.5771], ["Ba", "2b", 0, 0.5, 0.827], ["Cu", "2b", 0, 0.5, 0.2493], ["N", "2a", 0, 0, 0.398], ["N", "2a", 0, 0, 0.7538], ["N", "2b", 0, 0.5, 0.0045], ["N", "2b", 0, 0.5, 0.6473]]}}, "values": {"formation_energy_eV_per_atom": -0.47, "energy_above_hull_meV_per_atom": 10, "cohesive_energy_eV_per_atom": 3.2, "band_gap_eV": 0.58, "gap_is_direct": false, "least_direct_gap_eV": 0.64, "density_g_per_cm3": 3.6, "volume_Å3_per_atom": 14.6, "magnetic_order": "none", "dimensions_of_bonding": 3, "is_polar": true, "nearest_neighbours_Å": {"Cu–N": 1.87, "Li–N": 1.88, "Ba–N": 2.74}, "neighbours": {"Li1, Li2 and Li5": "2 N at 1.88 to 1.93 Å (166 to 174° apart)", "Li3 and Li7": "3 N at 2.06 to 2.16 Å [LiN₃ trigonal plane]", "Li4 and Li6": "3 N at 2.12 to 2.13 Å [LiN₃ trigonal plane]", "Ba1 and Ba2": "4 N at 2.74 to 2.85 Å [BaN₄, with angles of 84 to 123°]", "Cu": "2 N at 1.87 Å (176° apart)", "N1 and N3": "5 Li at 1.93 to 2.16 Å and 2 Ba at 2.74 to 2.79 Å [NLi₅Ba₂ pentagonal bipyramid]", "N2": "2 Cu at 1.87 Å (176° apart), 3 Li (1 at 2.12 and 2 at 2.13 Å) and 2 Ba at 2.85 Å [NCu₂Li₃Ba₂ pentagonal bipyramid]", "N4": "5 Li (2 at 1.88, 1 at 2.12 and 2 at 2.13 Å, the nearest two 166° apart) and 2 Ba at 2.76 Å [NLi₅Ba₂ pentagonal bipyramid]"}, "shortest_distances_of_other_pairs_Å": {"Li–Li": 2.23, "Li–Cu": 2.77, "Li–Ba": 2.89, "Ba–Cu": 3.45, "Ba–Ba": 3.74, "Cu–Cu": 3.74}, "lowest_mixture_of_other_formulas": [{"formula": "Li8CuN3", "space_group": "C2/m", "share_of_atoms": 0.571, "formation_energy_eV_per_atom": -0.435, "structure_is_from": "Alexandria"}, {"formula": "Ba12N7", "space_group": "P2/m", "share_of_atoms": 0.213, "formation_energy_eV_per_atom": -0.624, "structure_is_from": "our own calculations"}, {"formula": "Li5CuN2", "space_group": "Immm", "share_of_atoms": 0.191, "formation_energy_eV_per_atom": -0.428, "structure_is_from": "our own calculations"}, {"formula": "BaN2", "space_group": "C2/c", "share_of_atoms": 0.025, "formation_energy_eV_per_atom": -0.68, "structure_is_from": "the Materials Project"}], "energy_above_that_mixture_meV_per_atom": 10}, "notes_on_the_results": {"notes": ["With a gap as narrow as this crystal's, r²SCAN can put the wrong valley lowest, as it does in Ge.", "Through its 2 to 3 N, each Li shares edges with 0 to 2 Li and 0 to 1 Ba, and corners with 4 to 8 Li (Li–N–Li 83 to 174°) and 4 Ba. Through its 4 N, Ba1 shares edges with 2 Li, and corners with 16 Li and 4 Ba (Ba–N–Ba 84 to 88°). Through its 4 N, Ba2 shares edges with 2 Li, and corners with 12 Li and 4 Ba (Ba–N–Ba 85 to 86°). That count leaves out Cu.", "No moments survive from a start with parallel spins.", "The band gap is indirect, from the zone-boundary point k = (0.5, 0, 0.5) to Γ. The least direct gap lies at a point near k = (0.5, 0.45, 0). Here k is in the reciprocal axes of the conventional cell.", "At its size, the gap in r²SCAN is typically 20 to 40% too narrow, by our tests, and can be under half the real one."]}, "run_times": {"relaxation_and_ground_state": ["The learned potential PET-MAD, first guess at the structure, which DFT may not use (14 atoms): 11 s on 4 vCPUs (AMD EPYC).", "r²SCAN single point, 3 runs (14 atoms): from 18 s (192 k-points) to 26 s (200 k-points) on 4 vCPUs (Intel Xeon 6975P-C), summing to 66 s.", "r²SCAN relaxation (14 atoms, 81 k-points, 5 steps): 18 s on 4 vCPUs (Intel Xeon Platinum 8488C).", "r²SCAN single point with band energies, 2 runs (14 atoms, 144 k-points): 14 s (bands at 31 k-points) and 2.0 min (bands at 139 k-points) on 4 vCPUs.", "Together these used 15 vCPU-minutes."]}}